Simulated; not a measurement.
{"formula": "KZnAs", "space_group": "P6_3/mmc", "property": "refractive index and optical absorption", "method": {"name": "r²SCAN+rVV10 by independent particles, moved to HSE06's gap, without excitons, local fields, phonons or spin–orbit coupling", "program": "dft", "known_error": "In our tests on 54 crystals with direct gaps over 1.2 eV, it missed the refractive index measured below the gap by 3% on average, while Abbe numbers were about a quarter too high, and absorption near the edge was often only half the measured."}, "notes": ["The onsets share the error of HSE06's gap. In our tests on 150 semiconductors to which it gave 1 to 4 eV, HSE06 missed the measured gap by 0.3 eV on average, and was up to about 1 eV too narrow in ionic ones."], "caution": "Some of these results are doubtful; see the notes after them.", "values": {"refractive_index_at_long_wavelengths": 2.81, "electronic_permittivity": 7.87, "refractive_index_at_589_nm": 3.05, "refractive_index_at_589_nm_by_polarisation": {"across c": 3.36, "along c": 2.38}, "birefringence_at_long_wavelengths": 0.856, "birefringence_at_589_nm": 0.976, "abbe_number": null, "onset_of_direct_absorption_at_1_per_μm_eV": 1.26, "onset_above_band_gap_eV": 0.02, "onset_of_direct_absorption_at_10_per_μm_eV": 1.94, "direct_absorption_at_589_nm_per_μm": 13, "efficiency_of_an_ideal_solar_cell_0.5_μm_thick_by_direct_absorption_percent": 31.9}, "structure": {"cell": {"a": 4.196, "c": 10.109}, "sites": [["K", "2a", 0, 0, 0], ["Zn", "2c", "1/3", "2/3", 0.25], ["As", "2d", "1/3", "2/3", 0.75]], "relaxed_in": "r²SCAN+rVV10", "starting_structure": "a measured one from the Crystallography Open Database"}, "ground_state": {"method": "r²SCAN+rVV10", "program": "dft", "energy_above_hull_meV_per_atom": 0, "magnetic_order": "none"}, "notes_on_the_results": {"notes": ["Every transition is moved up by 0.36 eV, which makes the least direct gap 1.24 eV, as in HSE06. That is also its band gap.", "The transition across r²SCAN+rVV10's least direct gap, at Γ, is allowed: its Kane energy 2|p|²/m is 8.53 eV, as a mean over polarisations (13 across c and 0.00 along c). That is summed over the 2 transitions within about 0.03 eV of the lowest.", "Some polarisation reaches 1 per μm at 1.25 eV, and at 2.83 eV all of them do, a spread of 1.58 eV. By axis, it is first reached at 1.25 eV across c and 2.83 eV along c.", "Up to 8 eV, the mean ε₂, smoothed, has peaks of 3.6 at 2.1 eV, 10 at 3.0 eV, 14 at 4.0 eV and 5.9 at 6.9 eV.", "Light of 589 nm lies above the direct gap, so the index there is the real part of a complex one, which we haven't tested and which can change fast with the wavelength. The mean index doesn't rise from 656 nm to 486, where it is 3.26 and 3.15, so it has no Abbe number.", "Sunlight (AM1.5G) offers 38.0 mA/cm² above the band gap of 1.24 eV, of which a film 500 nm thick on a mirror, with no reflection at its front, absorbs 36.7. With only the radiative loss of a perfect absorber with that gap, a film's efficiency would be 31.9%.", "Spin–orbit coupling, which is left out, narrows the band gap by 0.08 eV, and may move the onsets by as much.", "The remaining notes are on the crystal's structure and ground state.", "At its size, the gap in r²SCAN+rVV10 is typically 20 to 40% too narrow, by our tests, and can be under half the real one."]}, "run_times": {"this_property": ["HSE06 single point with band energies (6 atoms, 147 k-points, bands at 1 k-point): 20 s on 16 vCPUs (Intel Xeon).", "r²SCAN+rVV10 single point with independent-particle optics, 2 runs (6 atoms, 324 k-points): 15 s (1 k-point for the optics, 10 empty bands) and 2.2 min (29 empty bands) on 4 vCPUs (AMD EPYC).", "Together these used 15 vCPU-minutes."]}}